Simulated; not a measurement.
{"formula": "MgB2", "space_group": "P6/mmm", "property": "dilute substitutional solute", "of": {"solute": "Al"}, "method": {"name": "r²SCAN supercell, relaxed in a fixed cell and corrected for its strain", "program": "dft", "known_error": "In pure non-magnetic metals, plain r²SCAN missed 22 measured heats of solution by 0.13 eV on average and up to 0.5, 32 changes of volume by 0.6 Å³ and up to 3.8, with transition metals' the worst, and 18 bindings with a vacancy by 0.07 eV and up to 0.2, and all three heats at saturation were 0.3 to 0.7 eV too high; no compound was checked."}, "notes": ["One atom of Al took the place of one of Mg or B in a supercell of 72 atoms that repeats every 9.3 Å, and the atoms were relaxed in the fixed cell. Each of two unlike sites was calculated."], "structure": {"cell": {"a": 3.068, "c": 3.514}, "sites": [["Mg", "1a", 0, 0, 0], ["B", "2d", "1/3", "2/3", 0.5]], "relaxed_in": "r²SCAN", "starting_structure": "a measured one from the Crystallography Open Database"}, "values": {"replaces": "Mg", "heat_of_solution_from_its_element_eV": -0.08, "chemical_potential_of_the_replaced_atom_for_that_heat_from_its_element_eV": -0.22, "heat_of_solution_at_saturation_eV": 0.14, "change_of_volume_Å3_per_solute_atom": -3.7, "strongest_binding_with_a_neighbouring_vacancy_that_is_not_rare_at_that_chemical_potential_eV": -0.05, "that_vacancy_is_of": "B"}, "ground_state": {"method": "r²SCAN", "program": "dft", "energy_above_hull_meV_per_atom": 0, "magnetic_order": "none"}, "notes_on_the_results": {"notes": ["Its heat of solution on Mg is −0.08 eV, counted from fcc Al (space group Fm-3m), so dissolving it gives off heat. That is for the growth of the host that favours the solute most, with a chemical potential, counted from the element at 0 K, of −0.22 eV for Mg, in equilibrium with solid MgB₄ from the Materials Project. The heat would be 2.70 eV on B, in the growth that favours each. So those differences needn't be site preferences. The Al prefers the site of Mg to that of B by 2.89 eV where the host is grown poorest in Mg, and the site of Mg to that of B by 2.56 eV where it is poorest in B. At saturation the heat on Mg is 0.14 eV, with chemical potentials, counted from the elements at 0 K, of −0.02 eV for Al and −0.02 eV for Mg, in equilibrium with solid MgAlB₄ from the Materials Project. The higher the heat at saturation, the less dissolves.", "With the Al on Mg, relaxing moves the nearest atoms: 12 B by 0.04 Å inwards. The Al stays on the site, and as nearest neighbours has 12 B at 2.46 Å. By the cell's stress and the host's bulk modulus, each atom of Al would shrink the crystal by 3.7 Å³, or 38% of a mean atom's volume. This state has no moments, and no run started with one on the solute.", "On B the Al would change the volume by +15.5 Å³, and has 3 B at 2.02 Å.", "Its binding energy with a vacancy of B at 2.49 Å is −0.05 eV, so they repel. There the Al, which is on Mg, moves 0.03 Å away from the empty site. With other neighbours it is 0.07 eV for Mg at 3.51 Å and 0.03 eV for Mg at 3.07 Å. Each is counted from the solute and the vacancy in cells of their own, with every cell corrected for its strain. A lone vacancy takes 1.66 eV on B and 2.44 eV on Mg, in the growth for which the heat of solution is given. A kind that takes over 0.3 eV more than the cheapest is rare, and its binding doesn't count.", "No site between the atoms was calculated. Each cell was relaxed again after the Al, or a lone vacancy's neighbour, had been pushed 0.3 Å off its place, so that no symmetry could hold it. That gained no more than 0.02 eV. A lower form may still have been missed. Zero-point motion and the entropy of vibrations are left out."]}, "run_times": {"this_property": ["Choice of a supercell: 3 s on 16 vCPUs (AMD EPYC).", "r²SCAN single point, 3 runs (3 atoms, 6,144 k-points): 9 to 12 s each on 4 vCPUs (AMD EPYC), summing to 31 s.", "r²SCAN single point, 7 runs (256 k-points): from 39 s (72 atoms) to 3.6 min (71 atoms) on 16 vCPUs (AMD EPYC), summing to 12 min.", "r²SCAN relaxation in a fixed cell, 21 runs (3×3×3 k-mesh): from 13 s (72 atoms, 4 steps) to 53 s (71 atoms, 7 steps) on 16 vCPUs, summing to 12 min.", "Together these used 6.3 vCPU-hours.", "Its runs, timed or not, include those on the perfect crystal, but not any shared ones behind its elements' energies and its competing phases."]}}